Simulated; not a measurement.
{"formula": "SrO", "space_group": "Fm-3m", "property": "the optical frequencies, with the atoms that move in each", "method": {"name": "lattice dynamics at Γ, starting from the crystal as relaxed in B3LYP", "program": "our DFT code", "run_in": "B3LYP", "as_run": ["Our DFT code calculated the vibrations at Γ by perturbation theory in B3LYP, for the relaxed crystal."], "in_general": "The harmonic frequencies at the zone centre of the primitive cell are calculated in the ground state's own method and magnetic order, for a metal or an insulator. They leave out the longitudinal shift, anharmonicity and the rest of the zone, so they can't show that a crystal is stable. Against 15 or more crystals' measurements, r²SCAN's and HSE06's highest frequency was typically 2 or 3% off, more if soft. Our DFT code gives the force constants, or VASP the forces on displaced atoms, from which our own scripts take them. The scripts impose the crystal's symmetry and the acoustic sum rule, and find the modes."}, "notes": ["Our DFT code calculated the vibrations at Γ by perturbation theory in B3LYP, for the relaxed crystal."], "structure": {"cell": {"a": 5.203}, "sites": [["Sr", "4a", 0, 0, 0], ["O", "4b", 0.5, 0.5, 0.5]], "relaxed_in": "B3LYP", "starting_structure": "a measured one from the Crystallography Open Database"}, "values": {"lowest_optical_vibration_at_Γ_in_cm⁻¹": 201, "highest_vibration_at_Γ_without_the_longitudinal_shift_in_cm⁻¹": 201}, "notes_on_the_results": {"notes": ["Optical vibrations at Γ in cm⁻¹: 201 (×3). Its kinetic energy is 85% O and 15% Sr. In a polar crystal these are the transverse frequencies.", "Each element's frequency in cm⁻¹, if one of its atoms moved in every primitive cell, all in step, with the other atoms held, as a root mean square over sites and directions: Sr 79 and O 185. That leaves out the forces between an atom and its own copies, the nearest 3.7 Å away, so an atom that moved alone could be far faster. The root mean square of all the frequencies at Γ, with the three acoustic ones as zero, is 142 cm⁻¹."]}, "run_times": {"this_calculation": ["Our DFT code, B3LYP DFPT Γ-point phonons with their ground state (2 atoms, 6×6×6 k-mesh): 36 s on 16 vCPUs (Intel Xeon)."]}}